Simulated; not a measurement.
{"formula": "Ba2Cu", "space_group": "C2/m", "property": "electric field gradients and quadrupole couplings", "method": {"name": "r²SCAN", "program": "dft", "known_error": "These runs use the DFT code's usual PAW data, as the ground state did."}, "notes": ["The gradients are for atoms at rest. Vzz is the tensor's principal value of largest size. A coupling is the size of eQVzz/h, for the isotope's tabulated quadrupole moment Q (Stone, IAEA, INDC(NDS)-0833, 2021). A site's number counts its element's sites in the structure's order.", "The gradients are those of the magnetic state, whose order, uneven filling of the orbitals or slight distortion can give a site a gradient or an asymmetry that the structure's symmetry forbids. Where it makes a site's atoms differ, the largest is given. An NQR line leaves out the hyperfine field of that order, which would split it."], "caution": "Some of these results are doubtful; see the notes after them.", "structure": {"cell": {"a": 15.134, "b": 4.442, "c": 10.145, "beta": 130.25}, "sites": [["Ba", "4i", 0.085, 0, 0.4009], ["Ba", "4i", 0.3262, 0, 0.9219], ["Cu", "4i", 0.4047, 0, 0.3475]], "relaxed_in": "r²SCAN", "starting_structure": "a guess, made by putting other elements into a known structure and scaling its cell"}, "values": {"sites": {"Ba1": {"Vzz_1e21_V_per_m2": 5.3, "asymmetry": 0.42, "isotope": "137Ba", "quadrupole_coupling_size_MHz": 30.2, "highest_NQR_line_MHz": 15.6}, "Ba2": {"Vzz_1e21_V_per_m2": -1.92, "asymmetry": 0.37, "isotope": "137Ba", "quadrupole_coupling_size_MHz": 10.9, "highest_NQR_line_MHz": 5.59}, "Cu": {"Vzz_1e21_V_per_m2": -3.37, "asymmetry": 0.21, "Vzz_axis": "towards a neighbouring Cu", "isotope": "63Cu", "quadrupole_coupling_size_MHz": 17.9, "highest_NQR_line_MHz": 9.04}}}, "ground_state": {"method": "r²SCAN", "program": "dft", "energy_above_hull_meV_per_atom": null, "magnetic_order": "ferromagnetic", "kind_of_order_is_decided_in_this_method": false}, "notes_on_the_results": {"notes": ["At Ba1 and Ba2, a coarser mesh of k-points may change the gradient by up to a quarter, or by 0.04 × 10²¹ V/m² where it is small.", "The remaining notes are on the crystal's structure and ground state.", "The magnetic order is undecided, since no order with opposed spins was tried. DFT often gives a metal weak moments that the real one lacks, so this one's may not be real.", "We don't give the energy above the hull, which is in doubt."]}, "run_times": {"this_property": ["r²SCAN single point with electric field gradients (6 atoms, 1,536 k-points, spin-polarised): 7.0 min on 16 vCPUs (Intel Xeon).", "r²SCAN single point with electric field gradients on a coarser k-mesh as a check (6 atoms, 800 k-points, spin-polarised): 1.9 min on 16 vCPUs (Intel Xeon).", "Together these used 2.4 vCPU-hours."]}}